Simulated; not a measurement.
{"formula": "ZnSiAs2", "space_group": "I-42d", "property": "point defect", "of": {"defect": "O on As's site"}, "method": {"name": "r²SCAN supercell at one k-point, searched from several starting structures in PBEsol, corrected for its size, and set against HSE06's band edges", "program": "VASP 6.6.1, with our DFT code for the band edges and the permittivity, and pydefect 0.10.1 for the correction", "known_error": "Twenty donors' levels were 0.15 eV from measured ones on average, but the seven deeper than 0.1 eV were 0.4 off and the worst 1.4; formation energies were 0.5 eV off for Schottky and Frenkel pairs, nearly all in halides, and a like calculation of neutral oxygen vacancies was 0.8 eV off."}, "notes": ["O₂ is taken as no richer than at 1000 K and 1 bar, and all else is at 0 K.", "The remaining notes are on the crystal's structure and ground state.", "The gap in r²SCAN is typically 20 to 30% too narrow, by our tests."], "caution": "Some of these results are doubtful; see the notes after them.", "values": {"host_band_gap_eV": 1.77, "stable_charges": [1, -1], "transition_levels": [{"charges": "+1/-1", "above_valence_band_eV": 1.08, "below_conduction_band_eV": 0.69}], "formation_energy_with_fermi_level_at_valence_band_top_eV": {"+1": 1.63, "0": 3.06, "-1": 3.8, "-2": 5.72, "-3": 7.53}, "formation_energy_with_fermi_level_in_mid_gap_eV": 2.52, "growth_for_these_energies": {"favours_the_defect": "most", "chemical_potentials_from_elements_at_0_K_eV": {"O": -4.53, "As": -0.55}, "in_equilibrium_with": ["elemental Zn", "solid SiO₂ from the Materials Project"]}, "capture_of_a_carrier": {"charge_before": 0, "captures": "electron", "zero_phonon_line_eV": 1.03, "relaxation_energy_eV": 1.07, "mean_phonon_energy_meV": 16, "huang_rhys_factor": 66.9, "classical_barrier_to_nonradiative_capture_eV": 0.0, "emission_peak_if_radiative_eV": null, "emission_width_at_300_K_eV": null}}, "structure": {"cell": {"a": 5.606, "c": 10.926}, "sites": [["Zn", "4a", 0, 0, 0], ["Si", "4b", 0, 0, 0.5], ["As", "8d", 0.2628, 0.25, 0.125]], "relaxed_in": "r²SCAN", "starting_structure": "a calculated one from the Materials Project"}, "ground_state": {"method": "r²SCAN", "program": "our DFT code", "energy_above_hull_meV_per_atom": 0, "magnetic_order": "none"}, "notes_on_the_results": {"notes": ["Charges from +1 to −3 were calculated, in a supercell of 48 atoms whose images lie 10.4 Å apart. There, at one mean-value k-point, away from Γ, VASP relaxed 15 defect structures with PBEsol, and then, with r²SCAN, the best at each charge that the defect held. A relaxation stops, often at its first step in the second functional, once it is predicted to gain under 4 meV more in the first or 8 meV in the second, and that gain is counted. One that runs out of steps may have up to 50 meV left. The size correction (after Kumagai and Oba) uses a static permittivity of 12.6.", "Aligned by the mean electrostatic potential, HSE06's valence-band top lies 0.22 eV below r²SCAN's, and its conduction-band bottom 0.12 eV above r²SCAN's, whose gap is 1.43 eV with the supercell's settings. Unless it is said below, a deep level stays put while those edges move, so its depth changes by that edge's shift.", "The level (+1/−1) takes more than one electron at once (negative U), and there the charge 0 lies 0.34 eV higher.", "At a charge of +1, it has 2 Si at 1.70 Å, where As had 2 Si at 2.37 Å and 2 Zn at 2.45 Å, and lies 0.8 Å off the site. At a charge of −1, it has 2 Si at 1.66 to 1.71 Å, where As had 2 Si at 2.37 Å and 2 Zn at 2.45 Å, and lies 1.0 Å off the site, and one Si atom has moved 1.3 Å towards the defect's site.", "At a charge of −3 it or the atoms near it can rearrange, but the best such structure that was found misses being stable by 0.19 eV where it comes nearest: it has 1 Si at 1.61 Å and 2 Zn at 2.05 to 2.43 Å, where As had 2 Si at 2.37 Å and 2 Zn at 2.45 Å, and lies 1.0 Å off the site, and one Zn atom has moved 1.1 Å towards the defect's site.", "At a charge of 0 the defect can capture an electron from the conduction-band bottom, which frees 1.03 eV. The atoms then move, by 7.8 amu^½ Å in mass-weighted distance, and give 1.07 eV to phonons, which is more than that, so it gives off no light. Of that relaxation, 0.03 eV is the correction for the cell's size, mostly for the ions' polarisation beyond it. The motion and its forces are only those within the cell. By the forces that set off that motion, the phonons' mean energy is 16 meV, and so the Huang–Rhys factor is 67. The two states' parabolas cross 0.00 eV up, which is the classical barrier to capture without light. Any error in HSE06's gap passes into these energies. This capture is at the level (0/−1), 0.74 eV above the valence-band top and 1.03 eV below the conduction-band bottom. That isn't among the levels above, since the state at a charge of 0 misses being stable by 0.34 eV where it comes nearest. In that state, with one unpaired electron and 43% of the atoms' spin on one Si and one As, it has 2 Si at 1.69 to 1.73 Å, where As had 2 Si at 2.37 Å and 2 Zn at 2.45 Å, and lies 0.8 Å off the site. Stiff modes rule the phonons' mean energy, so the Huang–Rhys factor is a lower bound. In our tests in GaN, this method's emission peaks were 0.15 to 0.9 eV too low.", "The size correction reaches 1.5 eV, so the energy at a charge of −3 is less sure. Only the nearest neighbours are listed, so longer bonds may be left out."]}, "run_times": {"this_property": ["Our DFT code, r²SCAN single point (8 atoms, 75 k-points): 4 s on 4 vCPUs (AMD EPYC).", "Our DFT code, HSE06 single point with band energies (8 atoms, 5×5×5 k-mesh, bands at 3 k-points): 44 s on 16 vCPUs (AMD EPYC).", "Our DFT code, r²SCAN single point with band energies (8 atoms, 5×5×5 k-mesh, bands at 4 k-points): 4 s on 4 vCPUs (AMD EPYC).", "Our DFT code, r²SCAN DFPT Γ-point phonons, permittivity and Born charges with their ground state (8 atoms, 147 k-points, 9×9×9 k-mesh for the density and further k-points of its own for the field's response): 49 s on 16 vCPUs (AMD EPYC).", "pydefect, finite-size charge corrections, 18 runs: 1 to 2 s each on 4 vCPUs, summing to 34 s.", "Its runs, timed or not, include those on the perfect crystal, and any on an element, but not those behind its hull of competing phases."]}}